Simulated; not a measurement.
{"formula": "ScZr2Cu4Si4", "space_group": "Immm", "property": "plasma frequency and Fermi velocity", "method": {"name": "r²SCAN", "program": "The DFT code and BoltzTraP2 26.3.1", "known_error": "In our tests on 28 metals, its plasma frequencies missed the measured ones by 13% in the median and were mostly too high, most of all in the magnets Fe and FeSn, at 1.7 and 2.6 times the measured."}, "notes": ["BoltzTraP2 interpolated the bands from 520 irreducible k-points. The sums over the Fermi surface are at 300 K, without spin–orbit coupling. The plasma frequency is Drude's, unscreened. All electrons are taken to have one mean free path λ, which isn't calculated. Correlations that make electrons heavier are left out."], "values": {"plasma_frequency_eV": 3.22, "rms_fermi_velocity_1e5_m_per_s": 4.2, "resistivity_times_mean_free_path_1e-16_ohm_m2": 21.5, "lowest_plasma_frequency_eV": 2.51, "highest_plasma_frequency_eV": 3.81, "resistivity_times_mean_free_path_along_best_axis_1e-16_ohm_m2": 14.3, "resistivity_times_mean_free_path_along_worst_axis_1e-16_ohm_m2": 32.9}, "structure": {"cell": {"a": 3.937, "b": 6.388, "c": 13.048}, "sites": [["Sc", "2a", 0, 0, 0], ["Zr", "4j", 0.5, 0, 0.3754], ["Cu", "8l", 0, 0.3073, 0.329], ["Si", "4h", 0, 0.1904, 0.5], ["Si", "4i", 0, 0, 0.2155]], "relaxed_in": "r²SCAN", "starting_structure": "a calculated one from the Open Quantum Materials Database"}, "ground_state": {"method": "r²SCAN", "program": "dft", "energy_above_hull_meV_per_atom": 16, "magnetic_order": "none"}, "notes_on_the_results": {"notes": ["The plasma frequency is 3.81 eV along b, 3.21 along a and 2.51 along c, with a root mean square of 3.22. On their own k-mesh, these sums have 0.34 states per eV and atom at the Fermi level.", "The resistivity times λ is 14.3 × 10⁻¹⁶ Ω m² along b, 25.2 along a and 32.9 along c, with a harmonic mean of 21.5."]}, "run_times": {"this_property": ["r²SCAN single point with band energies, 5 runs (11 atoms, 288 k-points): from 9 s (bands at 77 k-points) to 16 s (bands at 320 k-points) on 16 vCPUs (AMD EPYC), summing to 62 s.", "BoltzTraP2, band interpolation and Boltzmann transport, 3 runs (11 atoms, 5 bands): from 4 s (77 irreducible k-points) to 5 s (520 irreducible k-points) on 4 vCPUs (AMD EPYC), summing to 14 s.", "Together these used 17 vCPU-minutes."]}}